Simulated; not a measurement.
{"formula": "ZnP2", "space_group": "P2_1/c", "property": "pair of antisites", "of": {"defect": "P and Zn on each other's sites", "charge": 0}, "method": {"name": "r²SCAN supercell, relaxed in a fixed cell", "program": "dft", "known_error": "It wasn't checked against measurement; in seven tests a larger cell changed it by up to 0.34 eV, and may change it by more where the two atoms aren't neighbours or leave their sites."}, "notes": ["Two nearby atoms of unlike elements, from among P and Zn, were exchanged in a supercell of 72 atoms that repeats every 10.5 Å, and all atoms were relaxed in the fixed cell.", "Only the neutral defect was calculated, though in a crystal with a gap a charged one may cost less.", "An element's sites are numbered in the order in which the structure lists them."], "structure": {"cell": {"a": 8.811, "b": 7.264, "c": 7.534, "beta": 102.35}, "sites": [["Zn", "4e", 0.082, 0.2472, 0.3945], ["Zn", "4e", 0.3923, 0.5962, 0.2244], ["P", "4e", 0.0766, 0.7439, 0.8949], ["P", "4e", 0.2351, 0.5191, 0.4401], ["P", "4e", 0.242, 0.5157, 0.9283], ["P", "4e", 0.3756, 0.573, 0.7166]], "relaxed_in": "r²SCAN", "starting_structure": "a calculated one from the Materials Project"}, "values": {"energy_to_exchange_two_nearby_atoms_eV": 2.7}, "ground_state": {"method": "r²SCAN", "program": "dft", "energy_above_hull_meV_per_atom": 0, "magnetic_order": "none"}, "notes_on_the_results": {"notes": ["The cheapest pair is P4–Zn2 (2.35 Å), whose exchange takes 2.70 eV.", "The mean distance to the atoms that were nearest to each site goes from 2.30 to 2.60 Å with Zn on P4's site and from 2.39 to 2.35 Å with P on Zn2's site.", "The crystal's gap in r²SCAN is 0.97 eV, and the swap leaves no level deep in it, and no free electrons or holes. Its filled levels lie up to about 0.1 eV above the valence band.", "A learned potential (PET-OMat) gave DFT its first guesses, and found no other low minimum by pushing the atoms around this pair, leaving aside any in which it goes back. Also relaxed: P1–Zn1 (2.33 Å), 0.05 eV higher; P2–Zn1 (2.38 Å), 0.40 eV higher; P4–Zn2 (2.41 Å), 0.41 eV higher; P3–Zn1 (2.35 Å), 0.54 eV higher; P2–Zn2 (2.42 Å), 0.60 eV higher; P3–Zn2 (2.41 Å), 0.75 eV higher. Further pairs were relaxed only with that potential, which puts P4–Zn1 (3.92 Å), P1–Zn2 (3.50 Å), P1–Zn2 (3.48 Å) and 2 more higher, though it can misrank them. The relaxation kept any symmetry that the pair has, which may be all that stops its atoms from going back.", "The remaining notes are on the crystal's structure and ground state.", "At its size, the gap in r²SCAN is typically 20 to 40% too narrow, by our tests, and can be under half the real one."]}, "run_times": {"this_property": ["The learned potential PET-OMat, relaxations of a supercell with an antisite pair (72 atoms, 12 defect positions): 59 s on 16 vCPUs (AMD EPYC).", "r²SCAN relaxation in a fixed cell, 8 runs (72 atoms, 8 k-points): from 2.2 min (4 steps) to 9.7 min (16 steps) on 16 vCPUs (AMD EPYC), summing to 43 min.", "r²SCAN single point, 17 runs: from 12 s (24 atoms, 108 k-points) to 6.4 min (72 atoms, 8 k-points, spin-polarised) on 16 vCPUs, summing to 52 min.", "r²SCAN single point (24 atoms, 24 k-points): 13 s on 4 vCPUs (AMD EPYC).", "Together these used 26 vCPU-hours.", "Its runs, timed or not, include those on the perfect crystal."]}}